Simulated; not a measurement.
{"formula": "Rb2K2HgAs2", "space_group": "R-3m", "property": "band gap", "method": {"name": "HSE06, without phonons or spin–orbit coupling, but for the values that name the coupling", "program": "dft", "known_error": "In our tests on 150 semiconductors to which it gave 1 to 4 eV, HSE06 missed the measured gap by 0.3 eV on average, and was up to about 1 eV too narrow in ionic ones."}, "notes": ["The change that spin–orbit coupling makes to the gap is from HSE06 made self-consistent with it.", "Coordinates of k are in the reciprocal axes of the conventional cell."], "values": {"band_gap_eV": 1.33, "gap_type": "indirect", "valence_top_at": "zone-boundary point k = (0, 0.5, 1)", "conduction_bottom_at": "Γ", "least_direct_gap_eV": 1.48, "least_direct_gap_at": "Γ", "band_gap_with_spin_orbit_eV": 1.33, "least_direct_gap_with_spin_orbit_eV": 1.41}, "structure": {"cell": {"a": 5.876, "c": 27.571}, "sites": [["Rb", "6c", 0, 0, 0.3862], ["K", "6c", 0, 0, 0.2077], ["Hg", "3a", 0, 0, 0], ["As", "6c", 0, 0, 0.0902]], "relaxed_in": "r²SCAN+rVV10", "starting_structure": "a calculated one from the Open Quantum Materials Database"}, "ground_state": {"method": "r²SCAN+rVV10", "program": "dft", "energy_above_hull_meV_per_atom": 4, "band_gap_eV": 0.98, "band_gap_with_spin_orbit_eV": 0.98, "magnetic_order": "none"}, "run_times": {"this_property": ["HSE06 single point with band energies (7 atoms, 64 k-points, bands at 2 k-points): 33 s on 16 vCPUs (Intel Xeon).", "HSE06 single point (7 atoms, 16 k-points): 5 s on 16 vCPUs (Intel Xeon).", "HSE06+SOC single point (7 atoms, 16 k-points): 29 s on 16 vCPUs (Intel Xeon).", "Together these used 18 vCPU-minutes."]}}